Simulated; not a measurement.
{"formula": "FePdIrO6", "space_group": "P-31c", "property": "electric field gradients and quadrupole couplings", "method": {"name": "r²SCAN+U (U = 2.5 eV on Fe)", "program": "dft", "known_error": "These runs use the DFT code's usual PAW data, as the ground state did."}, "notes": ["The gradients are for atoms at rest. Vzz is the tensor's principal value of largest size. A coupling is the size of eQVzz/h, for the isotope's tabulated quadrupole moment Q (Stone, IAEA, INDC(NDS)-0833, 2021).", "Spin–orbit coupling is left out, which can move the gradients at and beside Ir. In our tests it moved some heavy elements' by next to nothing, and Bi's in Bi₂Se₃ by over half.", "The gradients are those of the magnetic state, whose order, uneven filling of the orbitals or slight distortion can give a site a gradient or an asymmetry that the structure's symmetry forbids. Where it makes a site's atoms differ, the largest is given. An NQR line leaves out the hyperfine field of that order, which would split it.", "The gradient at Ir depends on how its open d shell is filled, which spin–orbit coupling, left out here, can change. In our tests on four salts of Fe with nearly degenerate d orbitals, the splittings were mostly 1.6 to 3 times too large.", "The remaining notes are on the crystal's structure and ground state.", "The magnetic orders were compared without spin–orbit coupling, which is strong on Ir, and can change which is lowest.", "r²SCAN+U can choose the wrong magnetic order, or give one to a crystal that really has none."], "caution": "Some of these results are doubtful; see the notes after them.", "structure": {"cell": {"a": 5.028, "c": 8.585}, "sites": [["Fe", "2c", "1/3", "2/3", 0.25], ["Pd", "2b", 0, 0, 0], ["Ir", "2d", "2/3", "1/3", 0.25], ["O", "12i", 0.0034, 0.3489, 0.6268]], "relaxed_in": "r²SCAN+U (U = 2.5 eV on Fe)", "starting_structure": "a calculated one from the Alexandria database"}, "values": {"sites": {"Fe": {"Vzz_1e21_V_per_m2": 0.54, "asymmetry": 0.0}, "Pd": {"Vzz_1e21_V_per_m2": null}, "Ir": {"Vzz_1e21_V_per_m2": 11.5, "asymmetry": 0.0, "Vzz_axis": "along c", "isotope": "191Ir", "quadrupole_coupling_size_MHz": 226, "highest_NQR_line_MHz": 113}, "O": {"Vzz_1e21_V_per_m2": 10.0, "asymmetry": 0.94, "isotope": "17O", "quadrupole_coupling_size_MHz": 6.2, "highest_NQR_line_MHz": 1.66}}}, "ground_state": {"method": "r²SCAN+U", "program": "dft", "energy_above_hull_meV_per_atom": 84, "magnetic_order": "ferrimagnetic"}, "notes_on_the_results": {"notes": ["In 10²¹ V/m², Vzz comes out as −0.1 (asymmetry 0.00) at Pd. That isn't given as a value, since it's what is left of large parts that cancel, on which our codes have disagreed.", "By Löwdin's projections in the DFT code, Ir's d orbitals hold 6.74 electrons, and dxy + dx²−y² − (dxz + dyz)/2 − dz² is +0.08, with z along the axis of Vzz. These counts move charge from anions to cations, so they compare only between sites with like neighbours, and to about 0.03 electron. A positive imbalance makes Vzz more positive, but uneven p orbitals, which aren't counted, often outweigh it.", "The gradient at Ir is less sure than the known error says.", "At Fe and O, a coarser mesh of k-points may change the gradient by up to a quarter, or by 0.04 × 10²¹ V/m² where it is small.", "Where the asymmetry is near 1, Vzz's sign and axis say little.", "The remaining notes are on the crystal's structure and ground state.", "The electrons with a U may settle in several states, and this is the lowest that a search found in this cell.", "The crystal comes out as a metal with its U, which suits insulators: a U favours moments, and an order of charges or orbitals that would open a gap can be missed."]}, "run_times": {"this_property": ["r²SCAN+U single point with electric field gradients (18 atoms, 1,296 k-points, spin-polarised): 96 s on 16 vCPUs (Intel Xeon).", "r²SCAN+U single point with electric field gradients on a coarser k-mesh as a check (18 atoms, 600 k-points, spin-polarised): 85 s on 4 vCPUs (Intel Xeon).", "r²SCAN+U single point (18 atoms, 600 k-points, spin-polarised): 35 s on 16 vCPUs (AMD EPYC).", "Together these used 41 vCPU-minutes."]}}